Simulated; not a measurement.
{"material": "amorphous Al₀.₆P₀.₄O₁.₃₈N₀.₃₅ on GaN", "family": "amorphous insulators on GaN and silicon carbide", "design": {"channel": "GaN", "host": "Al", "guest": "P", "share": 0.4, "nitrogen": 0.2}, "what": "one periodic stack of amorphous Al₀.₆P₀.₄O₁.₃₈N₀.₃₅ and GaN(0001), with two interfaces", "formula": "Al27Ga120H18N137O69P18", "method": "Quenched from the melt with the learned potential PET-MAD, and partly relaxed in r²SCAN with the channel's inner planes held. The barriers use this stack's line-up, HSE06 edges for the channel, and dielectric-dependent PBE0 edges for the vibrating glass. The channel is two mirrored halves, whose backs are capped with hydrogen and face each other across a gap.", "check_against_measurements": {"summary": "Barriers for holes were compared with 18 photoemission values from three groups, mostly of simple oxides on GaN. A change of insulator within one group's values was 0.63 eV off, against 1.03 eV for predicting no change, but among the metal oxides alone it was hardly better than predicting no change. Barriers for electrons failed the same check (1.6 eV off, no better than no change), and oxynitrides, the interface's own dipole and the other properties are unchecked.", "properties": {"barrier for holes": {"bar": "missed, with an error in a change of 0.63 eV, where 0.5 was allowed and predicting no change gives 1.03", "least_change_taken_as_resolved": "0.65 eV"}}, "failed": {"barrier for electrons": "an error in a change of 1.63 eV, against a bar of 0.50 and 1.60 for predicting no change"}}, "known_limit": "Against 12 measured cases on GaN and SiC, ten of this method's conduction edges were within about 0.8 eV, as often high as low. MgO's was about 3 eV too low, and that of an oxide of Al and Ti 1.5 eV too high. So a change in the barrier for electrons between insulators was no better than predicting none.", "caveats": ["By our own rule, a cell is partly crystallised if its cations' strongest Bragg peak is over half a perfect crystal's. Glassy ones have 0.15 to 0.4 of it, and some lie between.", "The hybrid's gaps of these glasses can miss those of real films by about 2 eV either way. Silica's is 9.9 eV against a measured 8.9 (Afanas'ev and Stesmans, 2000), and MgO's barriers on GaN are 2.3 eV for holes and 0.1 for electrons, against a measured 1.2 and 2.8 (Supardan and colleagues, 2019)."], "against_photoemission": "This very pair wasn't compared. In the check's Al₂O₃ on GaN, the insulator's conduction edge over the channel's valence edge is 0.13 eV above the median of 3 series of measurements (whose values span 0.8 eV), and the barrier for holes is within 0.1 eV of the median of 2 series of measurements (whose values span 0.8 eV). In the check's Al₀.₆₄Ti₀.₃₆O₁.₆₈ on GaN, the insulator's conduction edge over the channel's valence edge is 1.55 eV above one group's measured value, and the barrier for holes is 0.66 eV above one group's measured value. Nitrogen moves the valence edge, and this design may miss by another amount.", "quench_ps": 13.8, "partly_crystallised": false, "strongest_bragg_peak_of_the_cations": 0.179, "barriers_ev": {"electrons": 4.047, "holes": 0.166}, "r2scan_gap_at_one_k_point_ev": 0.986, "largest_force_left_ev_angstrom": 0.106, "structure_from_learned_potential": {"lattice_angstrom": [[9.567, 5.524, 0.0], [-9.567, 5.524, 0.0], [0.0, 0.0, 46.095]], "sites_fractional": [["Ga", 0.0049, 0.5068, 0.6089], ["Ga", 0.1731, 0.8444, 0.6077], ["Ga", 0.0049, 0.0081, 0.6069], ["Ga", 0.1734, 0.3497, 0.6115], ["Ga", 0.3515, 0.6767, 0.6098], ["Ga", 0.3483, 0.1747, 0.6068], ["Ga", 0.5007, 0.4985, 0.6098], ["Ga", 0.6728, 0.8457, 0.6053], ["Ga", 0.5019, 0.0033, 0.6081], ["Ga", 0.6528, 0.3234, 0.6129], ["Ga", 0.8356, 0.6688, 0.6015], ["Ga", 0.8455, 0.1799, 0.6082], ["N", 0.176, 0.6754, 0.5977], ["N", 0.3372, 0.0032, 0.593], ["N", 0.1755, 0.1774, 0.5978], ["N", 0.3402, 0.5058, 0.5946], ["N", 0.5066, 0.8416, 0.5921], ["N", 0.5107, 0.3462, 0.5924], ["N", 0.6686, 0.6719, 0.5966], ["N", 0.8427, 0.0096, 0.5932], ["N", 0.6717, 0.1705, 0.5961], ["N", 0.8342, 0.501, 0.5959], ["N", 0.0023, 0.8381, 0.594], ["N", 0.0102, 0.3464, 0.594], ["Ga", 0.1686, 0.6675, 0.5534], ["Ga", 0.3347, 0.0004, 0.5515], ["Ga", 0.169, 0.1699, 0.5532], ["Ga", 0.334, 0.5005, 0.5528], ["Ga", 0.4996, 0.8341, 0.5512], ["Ga", 0.5027, 0.3357, 0.5516], ["Ga", 0.6643, 0.6662, 0.5519], ["Ga", 0.8345, 0.0018, 0.5514], ["Ga", 0.667, 0.1672, 0.5532], ["Ga", 0.8326, 0.497, 0.5525], ["Ga", 0.0016, 0.8351, 0.5511], ["Ga", 0.0019, 0.3349, 0.5523], ["N", 0.0, 0.5, 0.5385], ["N", 0.1667, 0.8333, 0.5385], ["N", 0.0, 0.0, 0.5385], ["N", 0.1667, 0.3333, 0.5385], ["N", 0.3333, 0.6667, 0.5385], ["N", 0.3333, 0.1667, 0.5385], ["N", 0.5, 0.5, 0.5385], ["N", 0.6667, 0.8333, 0.5385], ["N", 0.5, 0.0, 0.5385], ["N", 0.6667, 0.3333, 0.5385], ["N", 0.8333, 0.6667, 0.5385], ["N", 0.8333, 0.1667, 0.5385], ["Ga", 0.0, 0.5, 0.496], ["Ga", 0.1667, 0.8333, 0.496], ["Ga", 0.0, 0.0, 0.496], ["Ga", 0.1667, 0.3333, 0.496], ["Ga", 0.3333, 0.6667, 0.496], ["Ga", 0.3333, 0.1667, 0.496], ["Ga", 0.5, 0.5, 0.496], ["Ga", 0.6667, 0.8333, 0.496], ["Ga", 0.5, 0.0, 0.496], ["Ga", 0.6667, 0.3333, 0.496], ["Ga", 0.8333, 0.6667, 0.496], ["Ga", 0.8333, 0.1667, 0.496], ["N", 0.1667, 0.6667, 0.4821], ["N", 0.3333, 1.0, 0.4821], ["N", 0.1667, 0.1667, 0.4821], ["N", 0.3333, 0.5, 0.4821], ["N", 0.5, 0.8333, 0.4821], ["N", 0.5, 0.3333, 0.4821], ["N", 0.6667, 0.6667, 0.4821], ["N", 0.8333, 1.0, 0.4821], ["N", 0.6667, 0.1667, 0.4821], ["N", 0.8333, 0.5, 0.4821], ["N", 0.0, 0.8333, 0.4821], ["N", 1.0, 0.3333, 0.4821], ["Ga", 0.1667, 0.6667, 0.4397], ["Ga", 0.3333, 1.0, 0.4397], ["Ga", 0.1667, 0.1667, 0.4397], ["Ga", 0.3333, 0.5, 0.4397], ["Ga", 0.5, 0.8333, 0.4397], ["Ga", 0.5, 0.3333, 0.4397], ["Ga", 0.6667, 0.6667, 0.4397], ["Ga", 0.8333, 1.0, 0.4397], ["Ga", 0.6667, 0.1667, 0.4397], ["Ga", 0.8333, 0.5, 0.4397], ["Ga", 0.0, 0.8333, 0.4397], ["Ga", 1.0, 0.3333, 0.4397], ["N", 0.0, 0.5, 0.4258], ["N", 0.1667, 0.8333, 0.4258], ["N", 0.0, 0.0, 0.4258], ["N", 0.1667, 0.3333, 0.4258], ["N", 0.3333, 0.6667, 0.4258], ["N", 0.3333, 0.1667, 0.4258], ["N", 0.5, 0.5, 0.4258], ["N", 0.6667, 0.8333, 0.4258], ["N", 0.5, 0.0, 0.4258], ["N", 0.6667, 0.3333, 0.4258], ["N", 0.8333, 0.6667, 0.4258], ["N", 0.8333, 0.1667, 0.4258], ["Ga", 0.0, 0.5, 0.3833], ["Ga", 0.1667, 0.8333, 0.3833], ["Ga", 0.0, 0.0, 0.3833], ["Ga", 0.1667, 0.3333, 0.3833], ["Ga", 0.3333, 0.6667, 0.3833], ["Ga", 0.3333, 0.1667, 0.3833], ["Ga", 0.5, 0.5, 0.3833], ["Ga", 0.6667, 0.8333, 0.3833], ["Ga", 0.5, 0.0, 0.3833], ["Ga", 0.6667, 0.3333, 0.3833], ["Ga", 0.8333, 0.6667, 0.3833], ["Ga", 0.8333, 0.1667, 0.3833], ["N", 0.1667, 0.6667, 0.3694], ["N", 0.3333, 1.0, 0.3694], ["N", 0.1667, 0.1667, 0.3694], ["N", 0.3333, 0.5, 0.3694], ["N", 0.5, 0.8333, 0.3694], ["N", 0.5, 0.3333, 0.3694], ["N", 0.6667, 0.6667, 0.3694], ["N", 0.8333, 1.0, 0.3694], ["N", 0.6667, 0.1667, 0.3694], ["N", 0.8333, 0.5, 0.3694], ["N", 0.0, 0.8333, 0.3694], ["N", 1.0, 0.3333, 0.3694], ["H", 0.3333, 1.0, 0.3473], ["H", 0.1667, 0.1667, 0.3473], ["H", 0.3333, 0.5, 0.3473], ["H", 0.5, 0.8333, 0.3473], ["H", 0.6667, 0.6667, 0.3473], ["H", 0.6667, 0.1667, 0.3473], ["H", 0.8333, 0.5, 0.3473], ["H", 0.0, 0.8333, 0.3473], ["H", 1.0, 0.3333, 0.3473], ["Ga", 0.0009, 0.4964, 0.0015], ["Ga", 0.1605, 0.8228, 0.9939], ["Ga", 0.0035, 0.0012, 0.001], ["Ga", 0.1629, 0.3344, 0.9971], ["Ga", 0.3461, 0.6757, 0.9981], ["Ga", 0.3269, 0.1639, 0.999], ["Ga", 0.5144, 0.5026, 0.0011], ["Ga", 0.6721, 0.8382, 0.0033], ["Ga", 0.5005, 0.0092, 0.0012], ["Ga", 0.6649, 0.3275, 0.0055], ["Ga", 0.8145, 0.6554, 0.0025], ["Ga", 0.8368, 0.16, 0.9999], ["N", 0.1729, 0.6663, 0.0122], ["N", 0.3233, 0.9922, 0.0123], ["N", 0.1684, 0.1716, 0.014], ["N", 0.3409, 0.5024, 0.0104], ["N", 0.5062, 0.8442, 0.014], ["N", 0.4974, 0.3277, 0.014], ["N", 0.6625, 0.672, 0.0179], ["N", 0.8381, 0.0001, 0.0162], ["N", 0.6741, 0.1664, 0.0151], ["N", 0.8315, 0.4975, 0.0146], ["N", 0.9943, 0.8238, 0.0113], ["N", 0.9967, 0.3291, 0.0145], ["Ga", 0.1686, 0.6682, 0.0553], ["Ga", 0.3306, 0.9981, 0.0554], ["Ga", 0.1671, 0.1681, 0.056], ["Ga", 0.3336, 0.5002, 0.055], ["Ga", 0.5005, 0.8345, 0.0566], ["Ga", 0.4982, 0.3322, 0.057], ["Ga", 0.6662, 0.6676, 0.0587], ["Ga", 0.8345, 0.0005, 0.0575], ["Ga", 0.6683, 0.1655, 0.0574], ["Ga", 0.8343, 0.5004, 0.0574], ["Ga", 0.0005, 0.8326, 0.0552], ["Ga", 0.9996, 0.332, 0.0564], ["N", 0.0, 0.5, 0.0702], ["N", 0.1667, 0.8333, 0.0702], ["N", 0.0, 0.0, 0.0702], ["N", 0.1667, 0.3333, 0.0702], ["N", 0.3333, 0.6667, 0.0702], ["N", 0.3333, 0.1667, 0.0702], ["N", 0.5, 0.5, 0.0702], ["N", 0.6667, 0.8333, 0.0702], ["N", 0.5, 0.0, 0.0702], ["N", 0.6667, 0.3333, 0.0702], ["N", 0.8333, 0.6667, 0.0702], ["N", 0.8333, 0.1667, 0.0702], ["Ga", 0.0, 0.5, 0.1127], ["Ga", 0.1667, 0.8333, 0.1127], ["Ga", 0.0, 0.0, 0.1127], ["Ga", 0.1667, 0.3333, 0.1127], ["Ga", 0.3333, 0.6667, 0.1127], ["Ga", 0.3333, 0.1667, 0.1127], ["Ga", 0.5, 0.5, 0.1127], ["Ga", 0.6667, 0.8333, 0.1127], ["Ga", 0.5, 0.0, 0.1127], ["Ga", 0.6667, 0.3333, 0.1127], ["Ga", 0.8333, 0.6667, 0.1127], ["Ga", 0.8333, 0.1667, 0.1127], ["N", 0.1667, 0.6667, 0.1266], ["N", 0.3333, 1.0, 0.1266], ["N", 0.1667, 0.1667, 0.1266], ["N", 0.3333, 0.5, 0.1266], ["N", 0.5, 0.8333, 0.1266], ["N", 0.5, 0.3333, 0.1266], ["N", 0.6667, 0.6667, 0.1266], ["N", 0.8333, 1.0, 0.1266], ["N", 0.6667, 0.1667, 0.1266], ["N", 0.8333, 0.5, 0.1266], ["N", 0.0, 0.8333, 0.1266], ["N", 1.0, 0.3333, 0.1266], ["Ga", 0.1667, 0.6667, 0.169], ["Ga", 0.3333, 1.0, 0.169], ["Ga", 0.1667, 0.1667, 0.169], ["Ga", 0.3333, 0.5, 0.169], ["Ga", 0.5, 0.8333, 0.169], ["Ga", 0.5, 0.3333, 0.169], ["Ga", 0.6667, 0.6667, 0.169], ["Ga", 0.8333, 1.0, 0.169], ["Ga", 0.6667, 0.1667, 0.169], ["Ga", 0.8333, 0.5, 0.169], ["Ga", 0.0, 0.8333, 0.169], ["Ga", 1.0, 0.3333, 0.169], ["N", 0.0, 0.5, 0.1829], ["N", 0.1667, 0.8333, 0.1829], ["N", 0.0, 0.0, 0.1829], ["N", 0.1667, 0.3333, 0.1829], ["N", 0.3333, 0.6667, 0.1829], ["N", 0.3333, 0.1667, 0.1829], ["N", 0.5, 0.5, 0.1829], ["N", 0.6667, 0.8333, 0.1829], ["N", 0.5, 0.0, 0.1829], ["N", 0.6667, 0.3333, 0.1829], ["N", 0.8333, 0.6667, 0.1829], ["N", 0.8333, 0.1667, 0.1829], ["Ga", 0.0, 0.5, 0.2254], ["Ga", 0.1667, 0.8333, 0.2254], ["Ga", 0.0, 0.0, 0.2254], ["Ga", 0.1667, 0.3333, 0.2254], ["Ga", 0.3333, 0.6667, 0.2254], ["Ga", 0.3333, 0.1667, 0.2254], ["Ga", 0.5, 0.5, 0.2254], ["Ga", 0.6667, 0.8333, 0.2254], ["Ga", 0.5, 0.0, 0.2254], ["Ga", 0.6667, 0.3333, 0.2254], ["Ga", 0.8333, 0.6667, 0.2254], ["Ga", 0.8333, 0.1667, 0.2254], ["N", 0.1667, 0.6667, 0.2393], ["N", 0.3333, 1.0, 0.2393], ["N", 0.1667, 0.1667, 0.2393], ["N", 0.3333, 0.5, 0.2393], ["N", 0.5, 0.8333, 0.2393], ["N", 0.5, 0.3333, 0.2393], ["N", 0.6667, 0.6667, 0.2393], ["N", 0.8333, 1.0, 0.2393], ["N", 0.6667, 0.1667, 0.2393], ["N", 0.8333, 0.5, 0.2393], ["N", 0.0, 0.8333, 0.2393], ["N", 1.0, 0.3333, 0.2393], ["H", 0.3333, 1.0, 0.2614], ["H", 0.1667, 0.1667, 0.2614], ["H", 0.3333, 0.5, 0.2614], ["H", 0.5, 0.8333, 0.2614], ["H", 0.6667, 0.6667, 0.2614], ["H", 0.6667, 0.1667, 0.2614], ["H", 0.8333, 0.5, 0.2614], ["H", 0.0, 0.8333, 0.2614], ["H", 1.0, 0.3333, 0.2614], ["N", 0.9473, 0.1699, 0.8075], ["O", 0.7878, 0.2015, 0.9017], ["O", 0.5354, 0.2382, 0.9217], ["P", 0.5404, 0.1967, 0.7253], ["P", 0.4214, 0.6809, 0.9311], ["Al", 0.4905, 0.1822, 0.8322], ["Al", 0.6443, 0.229, 0.8945], ["O", 0.3634, 0.9882, 0.9291], ["O", 0.0022, 0.9071, 0.8283], ["O", 0.8595, 0.911, 0.7387], ["P", 0.1768, 0.569, 0.7761], ["Al", 0.9755, 0.6198, 0.9385], ["O", 0.7978, 0.5203, 0.7782], ["Al", 0.8487, 0.705, 0.6973], ["N", 0.4394, 0.6963, 0.6465], ["O", 0.8434, 0.5653, 0.6757], ["O", 0.8122, 0.0532, 0.6988], ["Al", 0.8541, 0.038, 0.6634], ["Al", 0.668, 0.5035, 0.7543], ["N", 0.2133, 0.1161, 0.6761], ["N", 0.5583, 0.5796, 0.7695], ["O", 0.5533, 0.4582, 0.8699], ["N", 0.9345, 0.1983, 0.7511], ["N", 0.8346, 0.9524, 0.9152], ["N", 0.213, 0.6477, 0.8061], ["P", 0.5561, 0.6272, 0.8053], ["O", 0.3613, 0.22, 0.8362], ["O", 0.9797, 0.4921, 0.9624], ["O", 0.8549, 0.69, 0.9312], ["N", 0.3145, 0.6061, 0.7526], ["O", 0.1576, 0.1504, 0.7298], ["O", 0.6977, 0.6905, 0.8199], ["Al", 0.9562, 0.6569, 0.7585], ["N", 0.8883, 0.3525, 0.6932], ["Al", 0.5728, 0.0102, 0.8438], ["Al", 0.1346, 0.5111, 0.8357], ["O", 0.5404, 0.1255, 0.8661], ["O", 0.7887, 0.0778, 0.9614], ["O", 0.9868, 0.7728, 0.7864], ["P", 0.2952, 0.6321, 0.7171], ["N", 0.9932, 0.1525, 0.8669], ["O", 0.3231, 0.7899, 0.7164], ["Al", 0.1521, 0.1058, 0.9363], ["Al", 0.0933, 0.4479, 0.9358], ["O", 0.0939, 0.0319, 0.7806], ["Al", 0.8315, 0.2025, 0.7186], ["N", 0.1119, 0.9484, 0.9143], ["O", 0.0026, 0.5223, 0.9121], ["O", 0.4322, 0.7503, 0.9612], ["Al", 0.8623, 0.7425, 0.8374], ["P", 0.1988, 0.8765, 0.9236], ["Al", 0.3228, 0.7526, 0.8784], ["O", 0.844, 0.7506, 0.8741], ["O", 0.9961, 0.4912, 0.6499], ["O", 0.081, 0.2535, 0.6918], ["O", 0.5722, 0.7956, 0.74], ["P", 0.8532, 0.4333, 0.6695], ["N", 0.7539, 0.0633, 0.8502], ["O", 0.3959, 0.0484, 0.7305], ["O", 0.4401, 0.5049, 0.8216], ["P", 0.1916, 0.2153, 0.7001], ["P", 0.9495, 0.2657, 0.782], ["O", 0.5321, 0.1276, 0.9678], ["O", 0.212, 0.7966, 0.8981], ["Al", 0.6895, 0.6626, 0.9439], ["O", 0.1528, 0.8446, 0.7401], ["O", 0.6921, 0.9134, 0.6442], ["O", 0.4132, 0.8481, 0.8472], ["P", 0.4366, 0.1364, 0.9442], ["O", 0.5608, 0.3157, 0.7458], ["Al", 0.7041, 0.4703, 0.8578], ["O", 0.5652, 0.8743, 0.6906], ["P", 0.0974, 0.9601, 0.6667], ["P", 0.1274, 0.272, 0.8839], ["Al", 0.4202, 0.2699, 0.6693], ["O", 0.9766, 0.9774, 0.6492], ["O", 0.2724, 0.5648, 0.9282], ["O", 0.7644, 0.4005, 0.884], ["O", 0.0195, 0.8542, 0.69], ["O", 0.6571, 0.1636, 0.7285], ["O", 0.5224, 0.2391, 0.695], ["P", 0.5346, 0.8522, 0.6591], ["P", 0.3037, 0.8879, 0.7407], ["O", 0.1153, 0.4087, 0.7846], ["P", 0.4956, 0.6886, 0.763], ["O", 0.858, 0.5772, 0.8354], ["O", 0.8598, 0.3341, 0.7869], ["O", 0.9191, 0.1949, 0.6446], ["O", 0.7379, 0.8297, 0.9641], ["Al", 0.719, 0.8722, 0.7147], ["O", 0.2423, 0.3687, 0.8629], ["N", 0.9539, 0.3581, 0.8455], ["O", 0.2047, 0.5916, 0.8667], ["O", 0.4971, 0.0444, 0.8129], ["O", 0.1884, 0.2205, 0.907], ["O", 0.4546, 0.7817, 0.9054], ["O", 0.6503, 0.3414, 0.827], ["O", 0.1575, 0.5391, 0.7024], ["O", 0.4699, 0.446, 0.6497], ["Al", 0.402, 0.38, 0.8498], ["O", 0.0633, 0.3488, 0.9013], ["O", 0.3404, 0.3449, 0.6958], ["O", 0.4852, 0.9504, 0.6467], ["N", 0.5063, 0.738, 0.7958], ["O", 0.8229, 0.6222, 0.7314], ["O", 0.2062, 0.4283, 0.6499], ["O", 0.7313, 0.3403, 0.6493], ["Al", 0.9981, 0.0598, 0.752], ["O", 0.1627, 0.9054, 0.6451], ["P", 0.9099, 0.1883, 0.84], ["Al", 0.0607, 0.3906, 0.6748], ["Al", 0.3817, 0.5275, 0.6667], ["P", 0.0831, 0.9169, 0.8005], ["O", 0.5271, 0.6276, 0.9307], ["Al", 0.3435, 0.8592, 0.8086], ["P", 0.8463, 0.9844, 0.9493], ["O", 0.4542, 0.1968, 0.6388], ["O", 0.3663, 0.8709, 0.7683], ["O", 0.7335, 0.7603, 0.6895], ["O", 0.1202, 0.3393, 0.9599], ["O", 0.4027, 0.6074, 0.702], ["N", 0.319, 0.1637, 0.9575], ["O", 0.2218, 0.926, 0.8082], ["Al", 0.8205, 0.0682, 0.888], ["Al", 0.9234, 0.8428, 0.9045], ["N", 0.1388, 0.7807, 0.9526], ["Al", 0.922, 0.3866, 0.8858], ["Al", 0.8105, 0.4349, 0.8092], ["O", 0.6614, 0.5444, 0.9721], ["N", 0.9988, 0.0304, 0.961], ["O", 0.0699, 0.5819, 0.7571]]}, "structure_after_r2scan": {"lattice_angstrom": [[9.567, 5.524, 0.0], [-9.567, 5.524, 0.0], [0.0, 0.0, 46.095]], "sites_fractional": [["Ga", 0.0014, 0.5023, 0.6093], ["Ga", 0.1687, 0.8403, 0.6082], ["Ga", 0.0001, 0.0036, 0.6076], ["Ga", 0.1685, 0.3448, 0.6117], ["Ga", 0.347, 0.6717, 0.6099], ["Ga", 0.3429, 0.1698, 0.6075], ["Ga", 0.4955, 0.4929, 0.6108], ["Ga", 0.6676, 0.841, 0.606], ["Ga", 0.4968, 0.0002, 0.609], ["Ga", 0.6563, 0.3248, 0.6117], ["Ga", 0.8323, 0.6664, 0.6025], ["Ga", 0.8408, 0.1744, 0.6083], ["N", 0.1718, 0.6715, 0.5977], ["N", 0.3327, 0.9986, 0.5932], ["N", 0.1705, 0.1728, 0.5977], ["N", 0.3361, 0.501, 0.5946], ["N", 0.5027, 0.8385, 0.5924], ["N", 0.5076, 0.3412, 0.593], ["N", 0.6642, 0.6674, 0.5968], ["N", 0.8379, 0.0043, 0.5933], ["N", 0.6676, 0.1663, 0.5961], ["N", 0.8326, 0.4994, 0.5956], ["N", 0.9988, 0.8351, 0.594], ["N", 0.0056, 0.3417, 0.594], ["Ga", 0.1682, 0.6672, 0.5537], ["Ga", 0.3342, 0.9998, 0.5519], ["Ga", 0.1681, 0.1693, 0.5535], ["Ga", 0.3335, 0.4998, 0.553], ["Ga", 0.4993, 0.8341, 0.5516], ["Ga", 0.5021, 0.3352, 0.552], ["Ga", 0.6637, 0.6657, 0.5524], ["Ga", 0.834, 0.0012, 0.5517], ["Ga", 0.6663, 0.1662, 0.5533], ["Ga", 0.8328, 0.4974, 0.5525], ["Ga", 0.0012, 0.8348, 0.5514], ["Ga", 0.0016, 0.3345, 0.5525], ["N", 0.0, 0.5, 0.5385], ["N", 0.1667, 0.8333, 0.5385], ["N", 0.0, 0.0, 0.5385], ["N", 0.1667, 0.3333, 0.5385], ["N", 0.3333, 0.6667, 0.5385], ["N", 0.3333, 0.1667, 0.5385], ["N", 0.5, 0.5, 0.5385], ["N", 0.6667, 0.8333, 0.5385], ["N", 0.5, 0.0, 0.5385], ["N", 0.6667, 0.3333, 0.5385], ["N", 0.8333, 0.6667, 0.5385], ["N", 0.8333, 0.1667, 0.5385], ["Ga", 0.0, 0.5, 0.496], ["Ga", 0.1667, 0.8333, 0.496], ["Ga", 0.0, 0.0, 0.496], ["Ga", 0.1667, 0.3333, 0.496], ["Ga", 0.3333, 0.6667, 0.496], ["Ga", 0.3333, 0.1667, 0.496], ["Ga", 0.5, 0.5, 0.496], ["Ga", 0.6667, 0.8333, 0.496], ["Ga", 0.5, 0.0, 0.496], ["Ga", 0.6667, 0.3333, 0.496], ["Ga", 0.8333, 0.6667, 0.496], ["Ga", 0.8333, 0.1667, 0.496], ["N", 0.1667, 0.6667, 0.4821], ["N", 0.3333, 1.0, 0.4821], ["N", 0.1667, 0.1667, 0.4821], ["N", 0.3333, 0.5, 0.4821], ["N", 0.5, 0.8333, 0.4821], ["N", 0.5, 0.3333, 0.4821], ["N", 0.6667, 0.6667, 0.4821], ["N", 0.8333, 1.0, 0.4821], ["N", 0.6667, 0.1667, 0.4821], ["N", 0.8333, 0.5, 0.4821], ["N", 0.0, 0.8333, 0.4821], ["N", 1.0, 0.3333, 0.4821], ["Ga", 0.1667, 0.6667, 0.4397], ["Ga", 0.3333, 1.0, 0.4397], ["Ga", 0.1667, 0.1667, 0.4397], ["Ga", 0.3333, 0.5, 0.4397], ["Ga", 0.5, 0.8333, 0.4397], ["Ga", 0.5, 0.3333, 0.4397], ["Ga", 0.6667, 0.6667, 0.4397], ["Ga", 0.8333, 1.0, 0.4397], ["Ga", 0.6667, 0.1667, 0.4397], ["Ga", 0.8333, 0.5, 0.4397], ["Ga", 0.0, 0.8333, 0.4397], ["Ga", 1.0, 0.3333, 0.4397], ["N", 0.0, 0.5, 0.4258], ["N", 0.1667, 0.8333, 0.4258], ["N", 0.0, 0.0, 0.4258], ["N", 0.1667, 0.3333, 0.4258], ["N", 0.3333, 0.6667, 0.4258], ["N", 0.3333, 0.1667, 0.4258], ["N", 0.5, 0.5, 0.4258], ["N", 0.6667, 0.8333, 0.4258], ["N", 0.5, 0.0, 0.4258], ["N", 0.6667, 0.3333, 0.4258], ["N", 0.8333, 0.6667, 0.4258], ["N", 0.8333, 0.1667, 0.4258], ["Ga", 0.0, 0.5, 0.3833], ["Ga", 0.1667, 0.8333, 0.3833], ["Ga", 0.0, 0.0, 0.3833], ["Ga", 0.1667, 0.3333, 0.3833], ["Ga", 0.3333, 0.6667, 0.3833], ["Ga", 0.3333, 0.1667, 0.3833], ["Ga", 0.5, 0.5, 0.3833], ["Ga", 0.6667, 0.8333, 0.3833], ["Ga", 0.5, 0.0, 0.3833], ["Ga", 0.6667, 0.3333, 0.3833], ["Ga", 0.8333, 0.6667, 0.3833], ["Ga", 0.8333, 0.1667, 0.3833], ["N", 0.1667, 0.6667, 0.3694], ["N", 0.3333, 1.0, 0.3694], ["N", 0.1667, 0.1667, 0.3694], ["N", 0.3333, 0.5, 0.3694], ["N", 0.5, 0.8333, 0.3694], ["N", 0.5, 0.3333, 0.3694], ["N", 0.6667, 0.6667, 0.3694], ["N", 0.8333, 1.0, 0.3694], ["N", 0.6667, 0.1667, 0.3694], ["N", 0.8333, 0.5, 0.3694], ["N", 0.0, 0.8333, 0.3694], ["N", 1.0, 0.3333, 0.3694], ["H", 0.3333, 1.0, 0.3473], ["H", 0.1667, 0.1667, 0.3473], ["H", 0.3333, 0.5, 0.3473], ["H", 0.5, 0.8333, 0.3473], ["H", 0.6667, 0.6667, 0.3473], ["H", 0.6667, 0.1667, 0.3473], ["H", 0.8333, 0.5, 0.3473], ["H", 0.0, 0.8333, 0.3473], ["H", 1.0, 0.3333, 0.3473], ["Ga", 0.9977, 0.4936, 0.0014], ["Ga", 0.1569, 0.8192, 0.9941], ["Ga", 0.0004, 0.9992, 0.0007], ["Ga", 0.159, 0.3317, 0.9969], ["Ga", 0.3427, 0.6731, 0.9978], ["Ga", 0.3238, 0.1621, 0.9989], ["Ga", 0.5118, 0.5003, 0.0009], ["Ga", 0.6697, 0.8361, 0.0029], ["Ga", 0.499, 0.0089, 0.0009], ["Ga", 0.6616, 0.3256, 0.0035], ["Ga", 0.8123, 0.6538, 0.0023], ["Ga", 0.8345, 0.1579, 0.9994], ["N", 0.1702, 0.6635, 0.0124], ["N", 0.3214, 0.9905, 0.0124], ["N", 0.1655, 0.1694, 0.014], ["N", 0.3381, 0.5003, 0.0104], ["N", 0.5037, 0.8423, 0.0135], ["N", 0.4951, 0.3257, 0.0141], ["N", 0.6603, 0.6702, 0.0179], ["N", 0.8353, 0.9981, 0.0162], ["N", 0.6726, 0.1658, 0.0149], ["N", 0.8282, 0.4954, 0.0145], ["N", 0.9922, 0.8223, 0.0116], ["N", 0.9939, 0.327, 0.0147], ["Ga", 0.1681, 0.6677, 0.0551], ["Ga", 0.3302, 0.9978, 0.0552], ["Ga", 0.1667, 0.1679, 0.0559], ["Ga", 0.3333, 0.4998, 0.0547], ["Ga", 0.5003, 0.8344, 0.0562], ["Ga", 0.4983, 0.3319, 0.0567], ["Ga", 0.6661, 0.6675, 0.0585], ["Ga", 0.8342, 0.0004, 0.0573], ["Ga", 0.6685, 0.166, 0.057], ["Ga", 0.8335, 0.4998, 0.057], ["Ga", 0.0, 0.8322, 0.0551], ["Ga", 0.9991, 0.3317, 0.0562], ["N", 0.0, 0.5, 0.0702], ["N", 0.1667, 0.8333, 0.0702], ["N", 0.0, 0.0, 0.0702], ["N", 0.1667, 0.3333, 0.0702], ["N", 0.3333, 0.6667, 0.0702], ["N", 0.3333, 0.1667, 0.0702], ["N", 0.5, 0.5, 0.0702], ["N", 0.6667, 0.8333, 0.0702], ["N", 0.5, 0.0, 0.0702], ["N", 0.6667, 0.3333, 0.0702], ["N", 0.8333, 0.6667, 0.0702], ["N", 0.8333, 0.1667, 0.0702], ["Ga", 0.0, 0.5, 0.1127], ["Ga", 0.1667, 0.8333, 0.1127], ["Ga", 0.0, 0.0, 0.1127], ["Ga", 0.1667, 0.3333, 0.1127], ["Ga", 0.3333, 0.6667, 0.1127], ["Ga", 0.3333, 0.1667, 0.1127], ["Ga", 0.5, 0.5, 0.1127], ["Ga", 0.6667, 0.8333, 0.1127], ["Ga", 0.5, 0.0, 0.1127], ["Ga", 0.6667, 0.3333, 0.1127], ["Ga", 0.8333, 0.6667, 0.1127], ["Ga", 0.8333, 0.1667, 0.1127], ["N", 0.1667, 0.6667, 0.1266], ["N", 0.3333, 1.0, 0.1266], ["N", 0.1667, 0.1667, 0.1266], ["N", 0.3333, 0.5, 0.1266], ["N", 0.5, 0.8333, 0.1266], ["N", 0.5, 0.3333, 0.1266], ["N", 0.6667, 0.6667, 0.1266], ["N", 0.8333, 1.0, 0.1266], ["N", 0.6667, 0.1667, 0.1266], ["N", 0.8333, 0.5, 0.1266], ["N", 0.0, 0.8333, 0.1266], ["N", 1.0, 0.3333, 0.1266], ["Ga", 0.1667, 0.6667, 0.169], ["Ga", 0.3333, 1.0, 0.169], ["Ga", 0.1667, 0.1667, 0.169], ["Ga", 0.3333, 0.5, 0.169], ["Ga", 0.5, 0.8333, 0.169], ["Ga", 0.5, 0.3333, 0.169], ["Ga", 0.6667, 0.6667, 0.169], ["Ga", 0.8333, 1.0, 0.169], ["Ga", 0.6667, 0.1667, 0.169], ["Ga", 0.8333, 0.5, 0.169], ["Ga", 0.0, 0.8333, 0.169], ["Ga", 1.0, 0.3333, 0.169], ["N", 0.0, 0.5, 0.1829], ["N", 0.1667, 0.8333, 0.1829], ["N", 0.0, 0.0, 0.1829], ["N", 0.1667, 0.3333, 0.1829], ["N", 0.3333, 0.6667, 0.1829], ["N", 0.3333, 0.1667, 0.1829], ["N", 0.5, 0.5, 0.1829], ["N", 0.6667, 0.8333, 0.1829], ["N", 0.5, 0.0, 0.1829], ["N", 0.6667, 0.3333, 0.1829], ["N", 0.8333, 0.6667, 0.1829], ["N", 0.8333, 0.1667, 0.1829], ["Ga", 0.0, 0.5, 0.2254], ["Ga", 0.1667, 0.8333, 0.2254], ["Ga", 0.0, 0.0, 0.2254], ["Ga", 0.1667, 0.3333, 0.2254], ["Ga", 0.3333, 0.6667, 0.2254], ["Ga", 0.3333, 0.1667, 0.2254], ["Ga", 0.5, 0.5, 0.2254], ["Ga", 0.6667, 0.8333, 0.2254], ["Ga", 0.5, 0.0, 0.2254], ["Ga", 0.6667, 0.3333, 0.2254], ["Ga", 0.8333, 0.6667, 0.2254], ["Ga", 0.8333, 0.1667, 0.2254], ["N", 0.1667, 0.6667, 0.2393], ["N", 0.3333, 1.0, 0.2393], ["N", 0.1667, 0.1667, 0.2393], ["N", 0.3333, 0.5, 0.2393], ["N", 0.5, 0.8333, 0.2393], ["N", 0.5, 0.3333, 0.2393], ["N", 0.6667, 0.6667, 0.2393], ["N", 0.8333, 1.0, 0.2393], ["N", 0.6667, 0.1667, 0.2393], ["N", 0.8333, 0.5, 0.2393], ["N", 0.0, 0.8333, 0.2393], ["N", 1.0, 0.3333, 0.2393], ["H", 0.3333, 1.0, 0.2614], ["H", 0.1667, 0.1667, 0.2614], ["H", 0.3333, 0.5, 0.2614], ["H", 0.5, 0.8333, 0.2614], ["H", 0.6667, 0.6667, 0.2614], ["H", 0.6667, 0.1667, 0.2614], ["H", 0.8333, 0.5, 0.2614], ["H", 0.0, 0.8333, 0.2614], ["H", 1.0, 0.3333, 0.2614], ["N", 0.9327, 0.1549, 0.8075], ["O", 0.7731, 0.1863, 0.9022], ["O", 0.5235, 0.228, 0.9209], ["P", 0.5266, 0.1835, 0.7257], ["P", 0.4103, 0.6675, 0.9308], ["Al", 0.4684, 0.1613, 0.8324], ["Al", 0.6294, 0.211, 0.894], ["O", 0.356, 0.979, 0.9316], ["O", 0.9826, 0.8849, 0.8276], ["O", 0.8454, 0.8929, 0.7377], ["P", 0.1592, 0.5523, 0.7758], ["Al", 0.967, 0.6115, 0.9384], ["O", 0.7756, 0.4981, 0.7793], ["Al", 0.8326, 0.6907, 0.6988], ["N", 0.4316, 0.6869, 0.6465], ["O", 0.8375, 0.5572, 0.6764], ["O", 0.797, 0.0389, 0.699], ["Al", 0.847, 0.0322, 0.664], ["Al", 0.6468, 0.484, 0.7554], ["N", 0.1992, 0.1001, 0.6771], ["N", 0.5411, 0.5643, 0.77], ["O", 0.5347, 0.4413, 0.8697], ["N", 0.9181, 0.1802, 0.751], ["N", 0.8273, 0.9444, 0.9153], ["N", 0.1941, 0.6315, 0.8057], ["P", 0.5378, 0.6132, 0.8055], ["O", 0.3424, 0.2034, 0.8363], ["O", 0.9713, 0.4847, 0.9627], ["O", 0.8493, 0.6838, 0.9313], ["N", 0.2979, 0.5918, 0.7524], ["O", 0.1428, 0.1389, 0.7303], ["O", 0.6785, 0.6746, 0.8205], ["Al", 0.9308, 0.6289, 0.7594], ["N", 0.8738, 0.3371, 0.6926], ["Al", 0.5547, 0.9912, 0.8436], ["Al", 0.1147, 0.4989, 0.8355], ["O", 0.5205, 0.105, 0.8664], ["O", 0.7813, 0.0697, 0.9616], ["O", 0.9717, 0.7531, 0.7854], ["P", 0.28, 0.6188, 0.7171], ["N", 0.978, 0.1411, 0.8666], ["O", 0.3084, 0.7757, 0.716], ["Al", 0.1448, 0.0994, 0.9359], ["Al", 0.0807, 0.4363, 0.9354], ["O", 0.074, 0.0123, 0.7804], ["Al", 0.8168, 0.1883, 0.7189], ["N", 0.1069, 0.9413, 0.9147], ["O", 0.987, 0.5089, 0.9123], ["O", 0.4217, 0.7402, 0.9606], ["Al", 0.8418, 0.7241, 0.838], ["P", 0.1924, 0.8689, 0.9245], ["Al", 0.3066, 0.7366, 0.8782], ["O", 0.8327, 0.7446, 0.8746], ["O", 0.9849, 0.479, 0.6498], ["O", 0.0649, 0.2361, 0.6911], ["O", 0.5567, 0.7797, 0.7403], ["P", 0.8427, 0.4236, 0.6697], ["N", 0.7378, 0.0486, 0.8501], ["O", 0.3851, 0.0355, 0.73], ["O", 0.4214, 0.4909, 0.8217], ["P", 0.1769, 0.2009, 0.7004], ["P", 0.9335, 0.2491, 0.7817], ["O", 0.5288, 0.133, 0.9685], ["O", 0.2061, 0.7876, 0.8995], ["Al", 0.684, 0.6562, 0.9436], ["O", 0.1406, 0.8359, 0.7391], ["O", 0.6845, 0.9064, 0.6448], ["O", 0.3955, 0.829, 0.8469], ["P", 0.4291, 0.132, 0.9444], ["O", 0.5405, 0.2981, 0.7467], ["Al", 0.6819, 0.447, 0.8574], ["O", 0.5516, 0.8604, 0.6909], ["P", 0.0835, 0.9458, 0.6673], ["P", 0.1123, 0.261, 0.8835], ["Al", 0.4068, 0.2566, 0.6703], ["O", 0.9658, 0.9676, 0.6493], ["O", 0.2621, 0.549, 0.9285], ["O", 0.7475, 0.3834, 0.884], ["O", 0.0012, 0.8403, 0.6902], ["O", 0.6456, 0.1543, 0.7291], ["O", 0.5132, 0.2302, 0.6954], ["P", 0.5259, 0.8426, 0.6595], ["P", 0.2891, 0.8751, 0.7403], ["O", 0.0972, 0.3924, 0.7844], ["P", 0.4791, 0.6733, 0.7633], ["O", 0.8356, 0.558, 0.836], ["O", 0.8413, 0.3146, 0.7866], ["O", 0.912, 0.1871, 0.6446], ["O", 0.7329, 0.8228, 0.9642], ["Al", 0.7023, 0.8553, 0.7147], ["O", 0.2265, 0.3582, 0.8626], ["N", 0.9359, 0.3441, 0.845], ["O", 0.1798, 0.5778, 0.8671], ["O", 0.4785, 0.0263, 0.813], ["O", 0.1741, 0.2099, 0.9065], ["O", 0.4411, 0.7647, 0.9047], ["O", 0.6315, 0.3182, 0.8276], ["O", 0.1425, 0.524, 0.7023], ["O", 0.4585, 0.4357, 0.6499], ["Al", 0.384, 0.3647, 0.8492], ["O", 0.0481, 0.3367, 0.9013], ["O", 0.3248, 0.3312, 0.6957], ["O", 0.4766, 0.9413, 0.6471], ["N", 0.4898, 0.7249, 0.7959], ["O", 0.8012, 0.6, 0.7321], ["O", 0.1959, 0.4184, 0.6499], ["O", 0.7192, 0.3369, 0.649], ["Al", 0.9814, 0.0423, 0.7518], ["O", 0.1473, 0.8886, 0.6458], ["P", 0.8934, 0.1736, 0.8396], ["Al", 0.0475, 0.3765, 0.6748], ["Al", 0.3705, 0.5168, 0.6671], ["P", 0.0643, 0.8963, 0.7998], ["O", 0.5186, 0.6173, 0.9314], ["Al", 0.3254, 0.8424, 0.8081], ["P", 0.8401, 0.9778, 0.9491], ["O", 0.4357, 0.1811, 0.64], ["O", 0.3508, 0.8565, 0.7678], ["O", 0.7134, 0.7393, 0.6897], ["O", 0.106, 0.3289, 0.9602], ["O", 0.3878, 0.5946, 0.7019], ["N", 0.312, 0.1606, 0.9575], ["O", 0.204, 0.9087, 0.8081], ["Al", 0.8067, 0.0551, 0.8877], ["Al", 0.9182, 0.8373, 0.9042], ["N", 0.1297, 0.772, 0.9534], ["Al", 0.907, 0.3741, 0.8856], ["Al", 0.7925, 0.4124, 0.8099], ["O", 0.6574, 0.5395, 0.9721], ["N", 0.993, 0.0254, 0.961], ["O", 0.0517, 0.564, 0.7565]]}, "definitions": "The barrier for holes is the channel's valence edge less the insulator's, and that for electrons is the insulator's conduction edge less the channel's. By our own rule, the glass's valence edge passes over one filled level for every 20 anions, which in oxides usually puts it 0.2 to 0.7 eV under the highest, and with nitrogen can put it further. Its conduction edge passes over up to as many empty levels that are spread over fewer than ten atoms.", "run_times": ["r²SCAN and HSE06 on the channel's crystal (4 atoms): 11 s on 16 vCPUs (Intel Xeon).", "melt, quench and vibrations of the glass with PET-MAD, 6 runs (123 atoms): 1,930 to 3,199 s each on 4 vCPUs (AMD EPYC).", "r²SCAN relaxation of the glass in the DFT code, 4 runs (123 atoms): 199 to 381 s each on 16 vCPUs (Intel Xeon).", "levels of the glass in the DFT code, once with HSE06 and twice with dielectric-dependent PBE0, 4 runs (123 atoms): 286 to 351 s each on 16 vCPUs (Intel Xeon).", "r²SCAN relaxation of the glass in the DFT code, with no result, 2 runs: 347 to 522 s each on 16 vCPUs (Intel Xeon).", "melt and quench of the insulator on the channel with PET-MAD, 10 runs (299 atoms): 943 to 1,891 s each on 16 vCPUs (AMD EPYC, Intel Xeon).", "r²SCAN relaxation of the stack in the DFT code, 10 runs (389 atoms): 384 to 1,148 s each on 16 vCPUs (Intel Xeon)."]}